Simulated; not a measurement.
{"material": "amorphous Ga₀.₈Mg₀.₂O₁.₀₂N₀.₂₅ on 4H-SiC", "family": "amorphous insulators on GaN and silicon carbide", "design": {"channel": "4H-SiC", "host": "Ga", "guest": "Mg", "share": 0.2, "nitrogen": 0.2}, "what": "one cell of amorphous Ga₀.₈Mg₀.₂O₁.₀₂N₀.₂₅", "formula": "Ga44Mg11N14O56", "method": "Quenched from the melt with the learned potential PET-MAD, which also gave the vibrations, and relaxed with its cell in r²SCAN (our DFT code). The gap with vibrations is from one snapshot, so its difference from the gap at rest is noisy. A gap is at Γ. It passes over one filled level for every 20 anions, and up to as many empty ones that are spread over fewer than ten atoms. The optical permittivity is from r²SCAN in VASP.", "check_against_measurements": {"summary": "Barriers for holes were compared with 18 photoemission values from three groups, mostly of simple oxides on GaN. A change of insulator within one group's values was 0.63 eV off, against 1.03 eV for predicting no change, but among the metal oxides alone it was hardly better than predicting no change. Barriers for electrons failed the same check (1.6 eV off, no better than no change), and oxynitrides, the interface's own dipole and the other properties are unchecked.", "properties": {"barrier for holes": {"bar": "missed, with an error in a change of 0.63 eV, where 0.5 was allowed and predicting no change gives 1.03", "least_change_taken_as_resolved": "0.65 eV"}}, "failed": {"barrier for electrons": "an error in a change of 1.63 eV, against a bar of 0.50 and 1.60 for predicting no change"}}, "known_limit": "Against 12 measured cases on GaN and SiC, ten of this method's conduction edges were within about 0.8 eV, as often high as low. MgO's was about 3 eV too low, and that of an oxide of Al and Ti 1.5 eV too high. So a change in the barrier for electrons between insulators was no better than predicting none.", "caveats": ["By our own rule, a cell is partly crystallised if its cations' strongest Bragg peak is over half a perfect crystal's. Glassy ones have 0.15 to 0.4 of it, and some lie between.", "The hybrid's gaps of these glasses can miss those of real films by about 2 eV either way. Silica's is 9.9 eV against a measured 8.9 (Afanas'ev and Stesmans, 2000), and MgO's barriers on GaN are 2.3 eV for holes and 0.1 for electrons, against a measured 1.2 and 2.8 (Supardan and colleagues, 2019)."], "quench_ps": 14.7, "partly_crystallised": false, "density_g_cm3": 4.955, "optical_permittivity_zz": 3.838, "gap_ev": {"r2scan": 2.408, "hse06": 3.395, "dielectric_dependent_pbe0": 4.217, "dielectric_dependent_pbe0_with_vibrations": 3.967}, "cations": {"Ga": {"anions_around": 4.318, "median_bond_angstrom": 1.902}, "Mg": {"anions_around": 5.091, "median_bond_angstrom": 2.09}}, "largest_force_left_ev_angstrom": 0.05, "structure_from_learned_potential": {"lattice_angstrom": [[11.51, 0.0, 0.0], [0.0, 11.51, 0.0], [0.0, 0.0, 11.51]], "sites_fractional": [["Mg", 0.2282, 0.2452, 0.5232], ["O", 0.1582, 0.3895, 0.4054], ["N", 0.3088, 0.979, 0.7977], ["O", 0.7028, 0.7612, 0.0362], ["O", 0.6232, 0.338, 0.4991], ["O", 0.1204, 0.1706, 0.3967], ["O", 0.4267, 0.8778, 0.6438], ["Ga", 0.9237, 0.6153, 0.8353], ["N", 0.6518, 0.9623, 0.1721], ["Mg", 0.6847, 0.2085, 0.9334], ["O", 0.6534, 0.1318, 0.3702], ["N", 0.3726, 0.2498, 0.3854], ["N", 0.979, 0.6752, 0.699], ["O", 0.3732, 0.3192, 0.62], ["Ga", 0.0231, 0.2906, 0.3638], ["O", 0.8857, 0.8013, 0.2204], ["Ga", 0.5517, 0.8897, 0.2787], ["Ga", 0.2971, 0.1272, 0.8657], ["Mg", 0.5217, 0.1029, 0.7552], ["Ga", 0.8271, 0.9599, 0.2], ["O", 0.4548, 0.8591, 0.0033], ["Ga", 0.9456, 0.3361, 0.5919], ["Ga", 0.0404, 0.4395, 0.1016], ["Ga", 0.3564, 0.4894, 0.6203], ["Ga", 0.1429, 0.6885, 0.6993], ["Mg", 0.05, 0.1511, 0.7305], ["Ga", 0.3311, 0.0997, 0.3475], ["Mg", 0.6284, 0.63, 0.7212], ["O", 0.4331, 0.2146, 0.8627], ["Ga", 0.6638, 0.1378, 0.1982], ["Ga", 0.7926, 0.4156, 0.1407], ["Ga", 0.8717, 0.0748, 0.4937], ["Mg", 0.7134, 0.7471, 0.4962], ["O", 0.9894, 0.2984, 0.9993], ["Ga", 0.4805, 0.2575, 0.5117], ["Mg", 0.9495, 0.1973, 0.1287], ["Ga", 0.2741, 0.863, 0.3346], ["O", 0.5171, 0.505, 0.6477], ["O", 0.363, 0.5115, 0.4605], ["O", 0.1811, 0.8794, 0.0212], ["Ga", 0.614, 0.912, 0.0109], ["O", 0.6078, 0.887, 0.4369], ["Ga", 0.317, 0.4002, 0.3523], ["N", 0.5073, 0.7329, 0.2253], ["Mg", 0.9682, 0.8549, 0.6449], ["O", 0.9651, 0.4793, 0.5209], ["Ga", 0.5654, 0.4096, 0.2016], ["N", 0.884, 0.7682, 0.4967], ["O", 0.0733, 0.1047, 0.0814], ["N", 0.6544, 0.5164, 0.1045], ["Ga", 0.4409, 0.6257, 0.3528], ["Ga", 0.4914, 0.7969, 0.5293], ["O", 0.4207, 0.9667, 0.3318], ["Ga", 0.1211, 0.525, 0.49], ["Ga", 0.4331, 0.2192, 0.0374], ["O", 0.6443, 0.7876, 0.6461], ["O", 0.631, 0.2352, 0.7691], ["O", 0.3168, 0.4589, 0.8082], ["O", 0.0515, 0.0027, 0.8296], ["Ga", 0.202, 0.0148, 0.1033], ["O", 0.006, 0.0354, 0.5802], ["O", 0.5484, 0.4956, 0.3356], ["Ga", 0.7057, 0.9099, 0.7281], ["Ga", 0.1742, 0.8992, 0.8598], ["O", 0.3599, 0.7602, 0.4283], ["O", 0.9009, 0.983, 0.3601], ["O", 0.8529, 0.8816, 0.7759], ["Mg", 0.4872, 0.3538, 0.7691], ["Ga", 0.6026, 0.5037, 0.5033], ["Ga", 0.1481, 0.2302, 0.0067], ["Mg", 0.1368, 0.7094, 0.0034], ["O", 0.4768, 0.7024, 0.8025], ["O", 0.9744, 0.3385, 0.2238], ["O", 0.8757, 0.9267, 0.0369], ["O", 0.3202, 0.5303, 0.2524], ["Ga", 0.7684, 0.1687, 0.7195], ["O", 0.5025, 0.1123, 0.579], ["O", 0.1307, 0.5799, 0.1126], ["Ga", 0.4514, 0.8623, 0.8228], ["O", 0.4354, 0.3584, 0.1206], ["Ga", 0.1577, 0.418, 0.7535], ["N", 0.7469, 0.045, 0.6067], ["O", 0.2572, 0.047, 0.5132], ["Ga", 0.4092, 0.579, 0.873], ["O", 0.354, 0.6199, 0.018], ["O", 0.5821, 0.1691, 0.06], ["O", 0.0984, 0.6367, 0.3791], ["Ga", 0.8948, 0.6211, 0.5693], ["O", 0.1529, 0.8426, 0.6407], ["Ga", 0.8668, 0.7668, 0.06], ["O", 0.1088, 0.3018, 0.6345], ["N", 0.8978, 0.2659, 0.7283], ["Ga", 0.7332, 0.2776, 0.3916], ["N", 0.8847, 0.2464, 0.4583], ["O", 0.1699, 0.2305, 0.8403], ["Ga", 0.903, 0.9823, 0.891], ["O", 0.2614, 0.7642, 0.2052], ["O", 0.194, 0.7363, 0.8445], ["N", 0.1976, 0.5436, 0.6357], ["O", 0.7366, 0.5734, 0.5704], ["N", 0.5928, 0.9552, 0.8443], ["O", 0.763, 0.5823, 0.8352], ["O", 0.7677, 0.3578, 0.9601], ["O", 0.1839, 0.3641, 0.0845], ["Ga", 0.39, 0.7528, 0.1026], ["Ga", 0.1032, 0.0212, 0.4485], ["O", 0.5593, 0.665, 0.4668], ["Ga", 0.1856, 0.6266, 0.2522], ["Ga", 0.9605, 0.8173, 0.3685], ["O", 0.9003, 0.5154, 0.0926], ["Ga", 0.627, 0.6667, 0.1398], ["O", 0.8071, 0.1088, 0.8725], ["N", 0.6991, 0.3145, 0.2334], ["N", 0.2955, 0.133, 0.0325], ["Ga", 0.9103, 0.3445, 0.871], ["O", 0.0178, 0.4663, 0.8366], ["O", 0.1147, 0.873, 0.3904], ["Mg", 0.3077, 0.4728, 0.0906], ["Ga", 0.2805, 0.9404, 0.6347], ["Ga", 0.6206, 0.039, 0.4991], ["O", 0.2266, 0.0108, 0.2617], ["O", 0.9692, 0.7038, 0.9616], ["Ga", 0.6803, 0.4971, 0.9413], ["O", 0.5363, 0.4753, 0.8804], ["O", 0.8207, 0.1179, 0.1765]]}, "structure_after_r2scan": {"lattice_angstrom": [[11.343, -0.228, -0.354], [-0.228, 11.569, -0.088], [-0.354, -0.088, 11.323]], "sites_fractional": [["Mg", 0.2143, 0.2511, 0.5066], ["O", 0.1367, 0.3801, 0.3916], ["N", 0.3143, 0.0113, 0.7817], ["O", 0.6914, 0.7553, 0.0316], ["O", 0.617, 0.3328, 0.5096], ["O", 0.1046, 0.1614, 0.3858], ["O", 0.4183, 0.8643, 0.651], ["Ga", 0.9283, 0.6183, 0.8352], ["N", 0.6583, 0.9599, 0.179], ["Mg", 0.6841, 0.2043, 0.9398], ["O", 0.6445, 0.1276, 0.3747], ["N", 0.3554, 0.2491, 0.3753], ["N", 0.9871, 0.6845, 0.7041], ["O", 0.3701, 0.3182, 0.6199], ["Ga", 1.0, 0.2707, 0.349], ["O", 0.895, 0.8001, 0.2201], ["Ga", 0.5525, 0.8903, 0.281], ["Ga", 0.2853, 0.149, 0.8599], ["Mg", 0.4996, 0.0892, 0.7633], ["Ga", 0.8378, 0.9619, 0.2098], ["O", 0.4535, 0.8592, 0.9937], ["Ga", 0.9512, 0.34, 0.5897], ["Ga", 0.0401, 0.4459, 0.117], ["Ga", 0.3579, 0.4849, 0.603], ["Ga", 0.1544, 0.6856, 0.7105], ["Mg", 0.0528, 0.1578, 0.7243], ["Ga", 0.3202, 0.094, 0.3421], ["Mg", 0.6362, 0.6247, 0.7239], ["O", 0.4342, 0.2252, 0.8664], ["Ga", 0.6698, 0.1336, 0.2051], ["Ga", 0.8053, 0.4265, 0.1811], ["Ga", 0.8701, 0.0767, 0.5023], ["Mg", 0.7112, 0.7456, 0.4996], ["O", 0.0115, 0.3295, 0.9982], ["Ga", 0.4677, 0.254, 0.5062], ["Mg", 0.9173, 0.2039, 0.0775], ["Ga", 0.2682, 0.8641, 0.3224], ["O", 0.5181, 0.4977, 0.644], ["O", 0.3242, 0.5058, 0.4455], ["O", 0.1706, 0.8959, 0.0038], ["Ga", 0.6232, 0.9099, 0.0148], ["O", 0.5984, 0.8875, 0.4467], ["Ga", 0.2833, 0.3841, 0.3077], ["N", 0.5091, 0.7346, 0.2305], ["Mg", 0.9744, 0.8599, 0.6477], ["O", 0.972, 0.484, 0.5209], ["Ga", 0.5675, 0.4101, 0.2058], ["N", 0.8861, 0.7565, 0.4861], ["O", 0.0548, 0.1161, 0.0629], ["N", 0.665, 0.5139, 0.1158], ["Ga", 0.4357, 0.6224, 0.3471], ["Ga", 0.4844, 0.7928, 0.5309], ["O", 0.4137, 0.9662, 0.3107], ["Ga", 0.1344, 0.5184, 0.4815], ["Ga", 0.4358, 0.2246, 0.0378], ["O", 0.651, 0.7845, 0.6535], ["O", 0.6301, 0.2179, 0.7727], ["O", 0.291, 0.4697, 0.8799], ["O", 0.0654, 0.0199, 0.8289], ["Ga", 0.185, 0.0267, 0.091], ["O", 0.0125, 0.0344, 0.5808], ["O", 0.5401, 0.4918, 0.3427], ["Ga", 0.7147, 0.9124, 0.7347], ["Ga", 0.1889, 0.909, 0.8407], ["O", 0.3529, 0.7581, 0.417], ["O", 0.9072, 0.9912, 0.3686], ["O", 0.8671, 0.8936, 0.783], ["Mg", 0.5084, 0.3422, 0.7577], ["Ga", 0.6035, 0.4989, 0.5032], ["Ga", 0.1524, 0.2459, 0.0241], ["Mg", 0.1342, 0.7288, 0.0041], ["O", 0.4869, 0.6854, 0.7985], ["O", 0.9491, 0.3305, 0.2097], ["O", 0.868, 0.9276, 0.0396], ["O", 0.3215, 0.5364, 0.2391], ["Ga", 0.7717, 0.1663, 0.729], ["O", 0.4905, 0.1096, 0.5764], ["O", 0.1455, 0.5732, 0.0822], ["Ga", 0.4688, 0.8416, 0.8202], ["O", 0.4322, 0.3629, 0.1188], ["Ga", 0.1633, 0.4183, 0.7691], ["N", 0.7476, 0.0433, 0.6134], ["O", 0.2532, 0.033, 0.4897], ["Ga", 0.4253, 0.5663, 0.88], ["O", 0.4266, 0.6145, 0.0374], ["O", 0.5825, 0.1676, 0.0653], ["O", 0.0926, 0.6266, 0.3572], ["Ga", 0.9007, 0.6183, 0.5706], ["O", 0.1583, 0.8475, 0.6597], ["Ga", 0.8584, 0.7663, 0.0605], ["O", 0.1117, 0.3035, 0.6306], ["N", 0.8995, 0.2693, 0.7251], ["Ga", 0.7237, 0.275, 0.405], ["N", 0.88, 0.2433, 0.4616], ["O", 0.1658, 0.2583, 0.8473], ["Ga", 0.926, 0.9947, 0.906], ["O", 0.2512, 0.7661, 0.1807], ["O", 0.2198, 0.742, 0.8554], ["N", 0.2082, 0.5403, 0.6465], ["O", 0.7391, 0.5707, 0.576], ["N", 0.6013, 0.9524, 0.8474], ["O", 0.7691, 0.5742, 0.8424], ["O", 0.7815, 0.3531, 0.9654], ["O", 0.1905, 0.3605, 0.1491], ["Ga", 0.3935, 0.7593, 0.1008], ["Ga", 0.0787, 0.0094, 0.4258], ["O", 0.5486, 0.6604, 0.477], ["Ga", 0.1889, 0.625, 0.2349], ["Ga", 0.9795, 0.7609, 0.361], ["O", 0.9127, 0.5356, 0.1397], ["Ga", 0.6027, 0.6572, 0.125], ["O", 0.8293, 0.1254, 0.8978], ["N", 0.6974, 0.3176, 0.2476], ["N", 0.2871, 0.1461, 0.0315], ["Ga", 0.9134, 0.3548, 0.8653], ["O", 0.0155, 0.4763, 0.8243], ["O", 0.1148, 0.8587, 0.3841], ["Mg", 0.3057, 0.478, 0.0665], ["Ga", 0.2831, 0.9511, 0.6249], ["Ga", 0.6122, 0.0406, 0.5065], ["O", 0.2067, 0.0069, 0.2501], ["O", 0.9652, 0.7071, 0.9689], ["Ga", 0.6933, 0.4883, 0.9538], ["O", 0.5479, 0.463, 0.8762], ["O", 0.8281, 0.1216, 0.1845]]}, "run_times": ["r²SCAN and HSE06 on the channel's crystal in our DFT code (8 atoms): 8 s on 16 vCPUs (Intel Xeon).", "melt, quench and vibrations of the glass with PET-MAD, 6 runs (125 atoms): 1,481 to 2,695 s each on 4 vCPUs (AMD EPYC, Intel Xeon).", "r²SCAN relaxation of the glass in our DFT code, 6 runs (125 atoms): 164 to 1,038 s each on 16 vCPUs (AMD EPYC, Intel Xeon).", "levels of the glass in our DFT code, once with HSE06 and twice with dielectric-dependent PBE0, 6 runs (125 atoms): 477 to 850 s each on 16 vCPUs (AMD EPYC, Intel Xeon).", "melt and quench of the insulator on the channel with PET-MAD, 10 runs (304 atoms): 759 to 2,053 s each on 16 vCPUs (AMD EPYC, Intel Xeon).", "r²SCAN relaxation of the stack in our DFT code, 10 runs (400 atoms): 301 to 910 s each on 16 vCPUs (AMD EPYC, Intel Xeon)."]}